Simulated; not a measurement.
{"formula": "HgIn2SnI4", "space_group": "C2/m", "property": "relaxed structure and formation energy", "method": {"name": "r²SCAN+rVV10", "program": "our DFT code"}, "notes": ["A learned potential took the relaxation's first steps, and DFT finished it. No distortion of lower symmetry was looked for, except any that an order of spins or orbitals brings, so the crystal may be unstable against one.", "The values with spin–orbit coupling rest on a further run, with no atom moved. All the others leave it out. In our tests on six compounds, our DFT code and VASP differed by 0.01 eV per atom on average in the coupling's effect on the formation energy.", "The hull is built from a list of measured and predicted phases of these elements, in the same method. Most of those were relaxed by a learned potential and then loosely by DFT, which in a few left the potential's cell as it was.", "A label such as I1 counts that element's sites, in the structure's order.", "Our list of phases has no other structure of this formula, so none was compared.", "With spin–orbit coupling a gap in r²SCAN+rVV10 is usually too narrow, so it needn't be nearer the real one than the gap without."], "caution": "Some of these results are doubtful; see the notes after them.", "structure": {"cell": {"a": 13.576, "b": 4.653, "c": 9.989, "beta": 112.21}, "sites": [["Hg", "2a", 0, 0, 0], ["In", "4i", 0.336, 0, 0.8246], ["Sn", "2d", 0, 0.5, 0.5], ["I", "4i", 0.1238, 0, 0.4183], ["I", "4i", 0.3376, 0, 0.1763]], "relaxed_in": "r²SCAN+rVV10", "before_relaxation": {"source": "a calculated one from the Alexandria database", "space_group": "C2/m", "cell": {"a": 14.657, "b": 4.693, "c": 10.151, "beta": 113.9}, "sites": [["Hg", "2a", 0, 0, 0], ["In", "4i", 0.3117, 0, 0.8015], ["Sn", "2d", 0, 0.5, 0.5], ["I", "4i", 0.1248, 0, 0.4335], ["I", "4i", 0.3422, 0, 0.1747]]}}, "values": {"formation_energy_eV_per_atom": -0.435, "energy_above_hull_meV_per_atom": 22, "cohesive_energy_eV_per_atom": 2.35, "band_gap_eV": 1.05, "gap_is_direct": false, "least_direct_gap_eV": 1.24, "density_g_per_cm3": 6.01, "volume_Å3_per_atom": 36.51, "magnetic_order": "none", "formation_energy_with_spin_orbit_eV_per_atom": -0.413, "band_gap_with_spin_orbit_eV": 0.94, "least_direct_gap_with_spin_orbit_eV": 1.13, "dimensions_of_bonding": 3, "is_polar": false, "nearest_neighbours_Å": {"Sn–I": 3.15, "Hg–In": 3.24}, "neighbours": {"Hg": "4 In at 3.24 Å [square]", "In": "2 Hg at 3.24 Å and 5 I (2 at 3.31, 1 at 3.50 and 2 at 3.55 Å) [1 more I at 3.99 Å]", "Sn": "6 I at 3.15 Å [SnI₆ octahedron, angles 85 to 95°]", "I1": "2 Sn at 3.15 Å (95° apart) and 2 In at 3.55 Å", "I2": "1 Sn at 3.15 Å and 3 In (2 at 3.31 and 1 at 3.50 Å)"}, "lowest_mixture_of_other_formulas": [{"formula": "InI", "space_group": "Cmcm", "share_of_atoms": 0.5, "formation_energy_eV_per_atom": -0.522, "structure_is_from": "the Materials Project"}, {"formula": "SnI2", "space_group": "P3m1", "share_of_atoms": 0.375, "formation_energy_eV_per_atom": -0.523, "structure_is_by_analogy": true}, {"formula": "Hg", "share_of_atoms": 0.125}], "energy_above_that_mixture_meV_per_atom": 22}, "notes_on_the_results": {"notes": ["Through its 5 I, In shares edges with 4 In and 1 Sn, and corners with 5 Sn. Through its 6 I, Sn shares edges with 2 In and 2 Sn, and corners with 10 In. That count leaves out Hg.", "The formation energy is relative to solid Hg, fcc In, grey Sn and solid I₂.", "No moments survive from a start with parallel spins.", "The band gap is indirect, from the zone-boundary point k = (1, 0, 0) to the zone-boundary point k = (0.5, 0.5, −0.5). The least direct gap lies at the zone-boundary point k = (0.5, 0.5, −0.5). Here k is in the reciprocal axes of the conventional cell.", "At its size, the gap in r²SCAN+rVV10 is typically 20 to 40% too narrow, by our tests, and can be under half the real one."], "on_the_method": {"known_error": "On compounds with a large volume per atom in our tests, it missed measured formation enthalpies by 0.06 eV per atom and volumes by 1.7% on average. Its competing phases and elements may have used any of our builds. Put on one zero, their energies agreed within 0.13 meV per atom in nine of ten, but about one magnetic run in fifty ended in another state."}}, "run_times": {"relaxation_and_ground_state": ["The learned potential PET-MAD, first guess at the structure, which DFT may not use (8 atoms): 15 s on 4 vCPUs (AMD EPYC).", "Our DFT code, r²SCAN+rVV10 single point, 2 runs (8 atoms): 10 s (24 k-points) and 17 s (36 k-points, spin-polarised) on 4 vCPUs (Intel Xeon).", "Our DFT code, r²SCAN+rVV10 relaxation, 2 runs (8 atoms): 5 s (36 k-points, 8 steps) and 10 s (144 k-points, 6 steps) on 16 vCPUs (AMD EPYC).", "Our DFT code, r²SCAN+rVV10 relaxation (8 atoms, 36 k-points, 2 steps): 15 s on 4 vCPUs (Intel Xeon).", "Our DFT code, r²SCAN+rVV10 single point with band energies (8 atoms, 36 k-points, bands at 100 k-points): 13 s on 16 vCPUs (Intel Xeon).", "Our DFT code, r²SCAN+rVV10 single point with band energies (8 atoms, 36 k-points, bands at 47 k-points): 24 s on 4 vCPUs (Intel Xeon).", "Our DFT code, r²SCAN+rVV10+SOC single point with band energies, 2 runs (8 atoms, 24 k-points): 5 s (bands at 9 k-points) and 7 s (with a search for the band edges over many further k-points) on 16 vCPUs (AMD EPYC).", "Together these used 16 vCPU-minutes."]}}